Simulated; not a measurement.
{"formula": "TlMgAsO4·6H2O", "space_group": "Pmn2_1", "property": "dielectric response", "method": {"name": "r²SCAN perturbation theory for the field, and r²SCAN+rVV10 finite displacements for the vibrations, at 0 K", "program": "dft", "known_error": "In our tests against measurements, in r²SCAN, electronic permittivities of main-group and closed-shell compounds were typically 4% too high (65 crystals), but no tested crystal was molecular or hydrogen-bonded."}, "notes": ["The indices and the reflectance, at normal incidence, hold well below the gap and above the vibrations, and the polarisability is by Clausius and Mossotti's relation. A single permittivity is a mean over directions, and the single index and the reflectance follow from the mean electronic permittivity. The principal indices are listed lowest first, and the birefringence is their spread.", "Tensors have x along a and y in the plane of a and b, and a Born tensor is that of the atom at its site's listed position, with a row for each direction of the field. An element's sites are numbered in the structure's order.", "The listed frequencies are harmonic, at Γ and transverse, with each degenerate set given once, and a negative one is imaginary. Stability away from Γ wasn't calculated.", "The values leave out spin–orbit coupling.", "The remaining notes are on the crystal's structure and ground state.", "The gap in r²SCAN+rVV10 is typically 20 to 30% too narrow, by our tests.", "With spin–orbit coupling a gap in r²SCAN+rVV10 is usually too narrow, so it needn't be nearer the real one than the gap without."], "caution": "Some of these results are doubtful; see the notes after them.", "values": {"static_permittivity": null, "electronic_permittivity": 2.63, "ionic_permittivity": null, "refractive_index": 1.62, "principal_refractive_indices": [1.617, 1.624, 1.626], "birefringence": 0.009, "reflectance_below_the_gap": 0.056, "electronic_polarisability_Å3_per_formula_unit": 20.1, "static_permittivity_tensor": null, "electronic_permittivity_tensor": [[2.61, 0, 0], [0, 2.64, 0], [0, 0, 2.64]], "born_charges_e": [{"site": "Tl", "mean": 1.62, "tensor": [[1.56, 0, 0], [0, 1.64, 0.21], [0, 0.28, 1.67]]}, {"site": "Mg", "mean": 2.07, "tensor": [[2.15, 0, 0], [0, 1.97, 0.07], [0, 0.04, 2.1]]}, {"site": "H1", "mean": 0.58, "tensor": [[0.41, 0, 0], [0, 0.7, -0.37], [0, -0.4, 0.62]]}, {"site": "H2", "mean": 0.73, "tensor": [[0.39, 0, 0], [0, 0.25, 0.34], [0, 0.14, 1.56]]}, {"site": "H3", "mean": 0.73, "tensor": [[1.3, 0.5, 0.47], [0.38, 0.47, 0.08], [0.32, 0.08, 0.41]]}, {"site": "H4", "mean": 0.72, "tensor": [[0.85, 0.41, -0.37], [0.51, 0.69, -0.38], [-0.54, -0.45, 0.61]]}, {"site": "H5", "mean": 0.73, "tensor": [[1.02, 0.6, -0.23], [0.76, 0.8, -0.26], [-0.1, -0.12, 0.37]]}, {"site": "H6", "mean": 0.72, "tensor": [[0.3, -0.17, 0.35], [-0.09, 0.49, -0.51], [0.16, -0.42, 1.35]]}, {"site": "H7", "mean": 0.72, "tensor": [[0.35, -0.45, 0.08], [-0.3, 1.47, -0.2], [0.01, -0.06, 0.35]]}, {"site": "As", "mean": 3.22, "tensor": [[3.3, 0, 0], [0, 3.1, 0.08], [0, 0.02, 3.27]]}, {"site": "O1", "mean": -1.42, "tensor": [[-1.88, 0, 0], [0, -1.28, 0.07], [0, 0.09, -1.11]]}, {"site": "O2", "mean": -1.73, "tensor": [[-1.35, 0, 0], [0, -1.55, 0.11], [0, 0.21, -2.3]]}, {"site": "O3", "mean": -1.8, "tensor": [[-1.58, 0, 0], [0, -2.16, -0.37], [0, -0.37, -1.67]]}, {"site": "O4", "mean": -1.25, "tensor": [[-1.05, 0, 0], [0, -1.06, -0.07], [0, 0.04, -1.65]]}, {"site": "O5", "mean": -1.79, "tensor": [[-2.06, 0.39, -0.17], [0.4, -1.79, 0.28], [-0.15, 0.37, -1.51]]}, {"site": "O6", "mean": -1.44, "tensor": [[-1.36, 0.02, 0], [-0.19, -1.68, -0.13], [0.07, -0.1, -1.27]]}, {"site": "O7", "mean": -1.4, "tensor": [[-1.38, 0.05, -0.26], [0.01, -1.26, 0], [-0.26, -0.08, -1.56]]}], "infrared_active_frequencies_cm-1": [27, 31, 34, 47, 52, 59, 80, 87, 97, 102, 114, 126, 134, 145, 145, 151, 161, 168, 181, 183, 211, 222, 223, 230, 230, 231, 250, 252, 272, 274, 281, 296, 312, 313, 324, 324, 331, 357, 364, 375, 378, 396, 397, 406, 412, 421, 424, 457, 471, 482, 483, 484, 559, 741, 750, 751, 757, 757, 775, 782, 786, 797, 798, 809, 813, 817, 822, 831, 842, 845, 852, 876, 889, 914, 943, 958, 965, 967, 969, 973, 981, 990, 996, 1014, 1026, 1673, 1677, 1679, 1693, 1699, 1700, 1714, 1714, 1731, 1738, 2919, 2951, 2976, 2977, 2991, 3019, 3030, 3041, 3075, 3095, 3101, 3113, 3113, 3151, 3165, 3251, 3259, 3525, 3528], "permittivity_that_each_adds": null, "other_optical_frequencies_cm-1": [-17, 29, 78, 109, 128, 161, 178, 212, 243, 259, 315, 358, 380, 423, 479, 562, 735, 775, 789, 816, 838, 850, 917, 936, 966, 984, 1681, 1690, 2918, 2950, 2991, 3079, 3172], "highest_polar_longitudinal_frequency_cm-1": 3539}, "structure": {"cell": {"a": 6.921, "b": 6.157, "c": 11.236}, "sites": [["Tl", "2a", 0, 0.1324, -0.0014], ["Mg", "2a", 0, 0.1169, 0.6564], ["H", "2a", 0, 0.6674, 0.6252], ["H", "2a", 0, 0.7771, 0.4967], ["H", "4b", 0.1148, 0.4952, 0.7736], ["H", "4b", 0.1774, 0.6901, 0.0835], ["H", "4b", 0.1799, 0.8934, 0.3052], ["H", "4b", 0.204, 0.2812, 0.465], ["H", "4b", 0.2417, 0.8669, 0.7891], ["As", "2a", 0, 0.5115, 0.2854], ["O", "2a", 0, 0.4312, 0.7324], ["O", "2a", 0, 0.5431, 0.1366], ["O", "2a", 0, 0.7589, 0.3524], ["O", "2a", 0, 0.8068, 0.5839], ["O", "4b", 0.2013, 0.3791, 0.33], ["O", "4b", 0.2042, 0.0216, 0.7792], ["O", "4b", 0.2234, 0.2149, 0.5449]], "relaxed_in": "r²SCAN+rVV10", "starting_structure": "a calculated one from the Materials Project"}, "ground_state": {"method": "r²SCAN+rVV10", "program": "dft", "energy_above_hull_meV_per_atom": 0, "magnetic_order": "none"}, "notes_on_the_results": {"notes": ["Light that passes straight through the layers has indices of 1.617 and 1.626, which differ by 0.009.", "The static permittivity is too unsure to count as a result. A polar vibration, at 27 cm⁻¹, is too near zero to tell whether the crystal would distort, since for such a vibration a real frequency under 28 cm⁻¹ can't be told from an imaginary one. As calculated, the static permittivity would be 13.2 along a, 8.17 along b and 7.75 along c, with a mean of 9.71.", "The lowest optical vibration's kinetic energy is 54% O, 25% Tl and 13% As, and the highest one's 94% H.", "By site, the lowest vibration's kinetic energy is 26% O4, 25% Tl and 13% As.", "A proton lies in a short hydrogen bond, which harmonic vibrations describe poorly."]}, "run_times": {"this_property": ["r²SCAN+rVV10 finite-difference Γ-point phonons with their ground state (50 atoms, 24 k-points): 17 min on 16 vCPUs (Intel Xeon).", "r²SCAN DFPT permittivity and Born charges with their ground state (50 atoms, 24 k-points, further k-points of its own for the field's response): 22 s on 16 vCPUs (AMD EPYC).", "Together these used 4.7 vCPU-hours."]}}